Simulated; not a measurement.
{"formula": "BaMg2MnH8", "space_group": "P4_2/mmc", "property": "refractive index and optical absorption", "method": {"name": "r²SCAN by independent particles, moved to HSE06's gap, without excitons, local fields, phonons or spin–orbit coupling", "program": "dft", "known_error": "We have no test on magnets, and in our tests on 54 other crystals with direct gaps over 1.2 eV, it missed the refractive index measured below the gap by 3% on average."}, "notes": ["The onsets share the error of HSE06's gap. In our tests on 44 magnetic insulators of 3d metals, HSE06 missed the measured gap, mostly an edge of absorption, by 0.7 eV on average, and was usually too wide.", "The remaining notes are on the crystal's structure and ground state.", "r²SCAN can choose the wrong magnetic order, or give one to a crystal that really has none."], "caution": "Some of these results are doubtful; see the notes after them.", "structure": {"cell": {"a": 4.922, "c": 10.556}, "sites": [["Ba", "2c", 0, 0.5, 0], ["Mg", "4i", 0, 0.5, 0.3562], ["Mn", "2e", 0, 0, 0.25], ["H", "4g", 0, 0, 0.0967], ["H", "4k", 0.2499, 0.5, 0.5], ["H", "8n", 0.2353, 0.2353, 0.25]], "relaxed_in": "r²SCAN", "starting_structure": "a guess, made by putting other elements into another crystal's structure, and relaxing or resizing it with learned potentials"}, "values": {"refractive_index_at_long_wavelengths": 1.98, "electronic_permittivity": 3.94, "refractive_index_at_589_nm": 2.05, "refractive_index_at_589_nm_by_polarisation": {"across c": 2.03, "along c": 2.08}, "birefringence_at_long_wavelengths": 0.046, "birefringence_at_589_nm": 0.059, "abbe_number": null, "onset_of_direct_absorption_at_1_per_μm_eV": 2.89, "onset_above_band_gap_eV": 0.65, "onset_of_direct_absorption_at_10_per_μm_eV": 4.28, "direct_absorption_at_589_nm_per_μm": 0, "efficiency_of_an_ideal_solar_cell_0.5_μm_thick_by_direct_absorption_percent": 6.3}, "ground_state": {"method": "r²SCAN", "program": "dft", "energy_above_hull_meV_per_atom": 8, "magnetic_order": "antiferromagnetic"}, "notes_on_the_results": {"notes": ["Every transition is moved up by 1.54 eV, which makes the least direct gap 2.35 eV, as in HSE06. The band gap in HSE06 is 2.23 eV, and without phonons nothing is absorbed between the two.", "The transition across r²SCAN's least direct gap is forbidden or nearly so: its Kane energy 2|p|²/m is under 0.01 eV. No transition at that point up to 3.0 eV higher has a mean Kane energy of 1 eV.", "Direct absorption that is under 1 per μm, but can still matter in a thick piece, begins at the least direct gap of 2.35 eV.", "Some polarisation reaches 1 per μm at 2.45 eV, and each has done so by 2.90 eV. But they don't all reach it at once until 3.70 eV. By axis, it is first reached at 2.48 eV across c and 2.89 eV along c.", "Up to 9 eV, the mean ε₂, smoothed by 0.1 eV, has a peak of 5.8 at 7.4 eV.", "The mean index rises by 0.0503 from 656 to 486 nm, for an Abbe number of 20.9, which doesn't count, since the crystal absorbs at or near those wavelengths.", "Sunlight (AM1.5G) offers 10.1 mA/cm² above the band gap of 2.23 eV, of which a film 500 nm thick on a mirror, with no reflection at its front, absorbs 3.6 by direct transitions. With only the radiative loss of a perfect absorber with that gap, a film's efficiency would be 6.3%. That is as uncertain as the absorption near the edge.", "The shift exceeds the gap that it corrects, so the strength of the absorption near the edge is uncertain. Where that absorption is strong, the index is uncertain too, even at long wavelengths. In a magnet one shift for all transitions is crude, and those within an ion's own shell, which colour many such crystals, are missing. Its magnetic order, with its orbitals, has less symmetry than the given structure, and so adds to any difference between polarisations. Domains, or warmth, would average that part out.", "The order of its spins splits polarisations that the given structure makes alike, so the spread of the onsets is unsure, and the birefringence may owe something to that order.", "The remaining notes are on the crystal's structure and ground state.", "The crystal lies 8 meV per atom above another structure of this formula, one from our own calculations in space group P-3m1.", "In its magnetic order, a distortion strains the crystal by up to 0.4% and shifts atoms by up to 0.10 Å, which is averaged out in the structure that is given.", "Without a U, the gap in r²SCAN of a compound with moments on an open d shell can be several times too narrow."]}, "run_times": {"this_property": ["HSE06 single point with band energies (48 atoms, 3×3×3 k-mesh, bands at 4 k-points, spin-polarised): 2.4 min on 16 vCPUs (Intel Xeon).", "r²SCAN single point with independent-particle optics (48 atoms, 72 k-points, 267 bands, k·p interpolation between the k-points, spin-polarised): 8.5 min on 16 vCPUs (Intel Xeon).", "r²SCAN single point with independent-particle optics (48 atoms, 72 k-points, 1 k-point for the optics, 99 empty bands, spin-polarised): 76 s on 16 vCPUs (Intel Xeon).", "Together these used 3.2 vCPU-hours."]}}